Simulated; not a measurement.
{"formula": "CeMnSi2", "space_group": "Cmcm", "property": "orbital make-up of the electronic states", "method": {"name": "r²SCAN, with Löwdin's projections of the states", "program": "our DFT code", "known_error": "In our tests on 61 crystals, our DFT code and VASP agreed within 0.05 eV on a centre and 1 point on a share nine times in ten, but another choice of orbitals often changes a share by 10 to 60% of itself, and typically moves a centre by 0.1 eV, or by 0.3 for an early metal's d and 0.7 for a metal's p."}, "notes": ["Our DFT code projects the states on free atoms' orbitals, made orthogonal by Löwdin's method, and our own script averages over energy, so counts and shares are approximate.", "A shell's centre is the mean energy of the middle 80% of its filled states, over all its element's atoms, and its marks are the means around their 10% and 90% points. Its count includes its share of the bonds, so a formally empty shell has one too.", "Energies are from the Fermi level, and states are counted down to −12 eV, or −17 for Ce 5d and Si 3p. A shell may have gaps between its marks, so its centre is a mean and needn't be a level. Weight in a distant band can pull a mark far out, and the centre too.", "Densities of states are of both spins, and are converged to about 5%, except beside narrow peaks and in dips. Those at the Fermi level are averaged over about 0.1 eV, so beside a steep edge they take in its tail.", "The rest of the states lies in shells that aren't named, such as most elements' outer s, or in no orbital, as between the atoms. Most metals' empty p shells aren't projected on, so their neighbours' counts and shares take in part of that weight.", "The d shell of Ce is wide enough to take in part of the neighbours' states, so its weight in the filled states and at the Fermi level can be too high.", "These states are calculated without spin–orbit coupling, which would split Ce 4f.", "The remaining notes are on the crystal's structure and ground state.", "r²SCAN leaves the 4f electron of trivalent Ce at the Fermi level, which can make an insulator a metal. A partly filled 4f shell has several states in r²SCAN, and a calculation can end in one that is up to 0.1 eV per atom above the lowest.", "r²SCAN can give a metal moments that are too large, or that the real one lacks, and can choose the wrong order."], "values": {"filled_shells": {"Ce 5d": {"electrons_per_atom": 2.4, "centre_eV": -2.76, "lower_mark_eV": -8.1, "upper_mark_eV": -0.5}, "Ce 4f": {"electrons_per_atom": 1.1, "centre_eV": -0.41, "lower_mark_eV": -1.9, "upper_mark_eV": -0.1}, "Mn 3d": {"electrons_per_atom": 5.6, "centre_eV": -3.02, "lower_mark_eV": -4.3, "upper_mark_eV": -1.0}, "Si 3p": {"electrons_per_atom": 2.9, "centre_eV": -3.41, "lower_mark_eV": -6.9, "upper_mark_eV": -1.2}}, "states_at_the_fermi_level_per_eV_per_atom": 0.7, "mean_states_per_eV_per_atom_in_ranges_from_the_fermi_level": {"−1.5 to 0 eV": 0.58, "−0.3 to 0 eV": 0.89, "0 to 0.3 eV": 0.58, "0 to 1.5 eV": 1.99}, "shares_at_the_fermi_level_percent": {"Ce 4f": 43, "Mn 3d": 24, "Ce 5d": 13, "Si 3p": 12, "the rest": 9}, "states_at_the_fermi_level_per_eV_per_atom_of_its_element": {"Ce 5d": 0.36, "Ce 4f": 1.21, "Mn 3d": 0.66, "Si 3p": 0.17}}, "structure": {"cell": {"a": 4.15, "b": 17.548, "c": 4.099}, "sites": [["Ce", "4c", 0, 0.0989, 0.25], ["Mn", "4c", 0, 0.7503, 0.25], ["Si", "4c", 0, 0.329, 0.25], ["Si", "4c", 0, 0.4668, 0.25]], "relaxed_in": "r²SCAN", "starting_structure": "a measured one from the Crystallography Open Database"}, "ground_state": {"method": "r²SCAN", "program": "our DFT code", "energy_above_hull_meV_per_atom": 0, "magnetic_order": "antiferromagnetic"}, "notes_on_the_results": {"notes": ["Within 1.5 eV of the Fermi level the density of states, per eV and atom and averaged over about 0.1 eV, is highest (4.45) at +1.40 eV. Within 1.5 eV of the Fermi level it is lowest (0.28) at −0.90 eV."]}, "run_times": {"this_property": ["Our DFT code, r²SCAN single point with density of states (8 atoms, 9×9×9 k-mesh, 16×16×16 k-mesh for the density of states, spin-polarised): 2.2 min on 16 vCPUs (AMD EPYC)."]}}